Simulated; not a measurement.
{"formula": "NbMo14Al", "space_group": "Cmmm", "property": "plasma frequency and Fermi velocity", "method": {"name": "r²SCAN", "program": "The DFT code and BoltzTraP2 26.3.1", "known_error": "In our tests on 28 metals, its plasma frequencies missed the measured ones by 13% in the median and were mostly too high, most of all in the magnets Fe and FeSn, at 1.7 and 2.6 times the measured."}, "notes": ["BoltzTraP2 interpolated the bands from 2496 irreducible k-points. The sums over the Fermi surface are at 300 K, without spin–orbit coupling. The plasma frequency is Drude's, unscreened. All electrons are taken to have one mean free path λ, which isn't calculated. Correlations that make electrons heavier are left out."], "structure": {"cell": {"a": 6.301, "b": 8.931, "c": 8.925}, "sites": [["Nb", "2a", 0, 0, 0], ["Mo", "2c", 0.5, 0, 0.5], ["Mo", "2d", 0, 0, 0.5], ["Mo", "4e", 0.25, 0.25, 0], ["Mo", "4f", 0.25, 0.25, 0.5], ["Mo", "8n", 0, 0.2546, 0.2481], ["Mo", "8o", 0.2489, 0, 0.2554], ["Al", "2b", 0.5, 0, 0]], "relaxed_in": "r²SCAN", "starting_structure": "a calculated one from the Alexandria database"}, "values": {"plasma_frequency_eV": 4.7, "rms_fermi_velocity_1e5_m_per_s": 4.69, "resistivity_times_mean_free_path_1e-16_ohm_m2": 11.5, "lowest_plasma_frequency_eV": 4.06, "highest_plasma_frequency_eV": 5.04, "resistivity_times_mean_free_path_along_best_axis_1e-16_ohm_m2": 9.78, "resistivity_times_mean_free_path_along_worst_axis_1e-16_ohm_m2": 15.1}, "ground_state": {"method": "r²SCAN", "program": "dft", "energy_above_hull_meV_per_atom": 55, "magnetic_order": "none"}, "notes_on_the_results": {"notes": ["The plasma frequency is 5.04 eV along a, 4.94 along b and 4.06 along c, with a root mean square of 4.70. On their own k-mesh, these sums have 0.60 states per eV and atom at the Fermi level.", "The resistivity times λ is 9.78 × 10⁻¹⁶ Ω m² along a, 10.8 along b and 15.1 along c, with a harmonic mean of 11.5."]}, "run_times": {"this_property": ["r²SCAN single point with band energies, 13 runs (16 atoms, 245 k-points): from 11 s (bands at 64 k-points) to 77 s (bands at 489 k-points) on 16 vCPUs, summing to 9.8 min.", "BoltzTraP2, band interpolation and Boltzmann transport, 5 runs (16 atoms): from 5 s (17 bands, 64 irreducible k-points) to 60 s (18 bands, 2,496 irreducible k-points) on 4 vCPUs (AMD EPYC), summing to 1.7 min.", "Together these used 2.7 vCPU-hours."]}}